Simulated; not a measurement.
{"formula": "MgMn4Rh5", "space_group": "P4/mmm", "property": "relaxed structure and formation energy", "method": {"name": "r²SCAN", "program": "dft", "known_error": "On magnetic metals in our tests, it missed measured formation enthalpies by 0.08 eV per atom and volumes by 2% on average. Its competing phases and elements may have used any of our builds. Put on one zero, their energies agreed within 0.13 meV per atom in nine of ten, but about one magnetic run in fifty ended in another state."}, "notes": ["A learned potential took the relaxation's first steps, and DFT finished it. No distortion of lower symmetry was looked for, except any that an order of spins or orbitals brings, so the crystal may be unstable against one.", "The hull is built from a list of measured and predicted phases of these elements, in the same method. Most of those were relaxed by a learned potential and then loosely by DFT, which in a few left the potential's cell as it was.", "In our tests the cohesive energies of 22 transition metals missed by 0.4 eV per atom on average, and a compound carries its elements' errors in proportion.", "The states at the Fermi level are averaged over about 0.1 eV.", "A label such as Mn1 counts that element's sites, in the structure's order.", "The formation energy is relative to hcp Mg, antiferromagnetic δ-Mn (lower in r²SCAN than its usual form) and fcc Rh.", "Our list of phases has no other structure of this formula, so none was compared.", "r²SCAN can give a metal moments that are too large, or that the real one lacks, and can choose the wrong order.", "r²SCAN's large moments on Mn made several metals' volumes over 5% too large in our tests."], "values": {"formation_energy_eV_per_atom": -0.437, "energy_above_hull_meV_per_atom": 2, "cohesive_energy_eV_per_atom": 4.62, "band_gap_eV": 0.0, "states_at_fermi_level_per_eV_per_atom": 0.71, "unenhanced_sommerfeld_coefficient_mJ_per_K2_per_mol_of_atoms": 1.66, "density_g_per_cm3": 8.99, "volume_Å3_per_atom": 14.01, "magnetic_order": "antiferromagnetic", "kind_of_order_is_decided_in_this_method": true, "net_moment_μB_per_formula_unit": 0.0, "dimensions_of_bonding": 3, "is_polar": false, "nearest_neighbours_Å": {"Mn–Rh": 2.6, "Mg–Rh": 2.68}, "neighbours": {"Mg": "8 Rh at 2.68 Å, 4 Mg at 3.04 Å and 2 Mn at 3.07 Å", "Mn1": "8 Rh (4 at 2.60 and 4 at 2.63 Å), 5 Mn (1 at 3.00 and 4 at 3.04 Å) and 1 Mg at 3.07 Å", "Mn2": "8 Rh at 2.62 Å and 6 Mn (1 at 3.00, 1 at 3.01 and 4 at 3.04 Å)", "Rh1": "8 Mn at 2.62 Å and 6 Rh (2 at 2.99 and 4 at 3.04 Å)", "Rh2": "4 Mn at 2.60 Å, 4 Mg at 2.68 Å and 5 Rh (1 at 2.98 and 4 at 3.04 Å)", "Rh3": "8 Mn (4 at 2.62 and 4 at 2.63 Å) and 6 Rh (1 at 2.98, 1 at 2.99 and 4 at 3.04 Å)"}, "lowest_mixture_of_other_formulas": [{"formula": "MnRh", "space_group": "Pm-3m", "share_of_atoms": 0.6, "formation_energy_eV_per_atom": -0.42, "structure_is_from": "the Materials Project"}, {"formula": "MgMnRh2", "space_group": "Fm-3m", "share_of_atoms": 0.4, "formation_energy_eV_per_atom": -0.469, "structure_is_from": "the Materials Project"}], "energy_above_that_mixture_meV_per_atom": 2}, "structure": {"cell": {"a": 3.041, "c": 15.147}, "sites": [["Mg", "1a", 0, 0, 0], ["Mn", "2g", 0, 0, 0.2026], ["Mn", "2g", 0, 0, 0.4007], ["Rh", "1d", 0.5, 0.5, 0.5], ["Rh", "2h", 0.5, 0.5, 0.1058], ["Rh", "2h", 0.5, 0.5, 0.3024]], "relaxed_in": "r²SCAN", "before_relaxation": {"source": "a calculated one from the Alexandria database", "space_group": "P4/mmm", "cell": {"a": 3.042, "c": 15.336}, "sites": [["Mg", "1a", 0, 0, 0], ["Mn", "2g", 0, 0, 0.2027], ["Mn", "2g", 0, 0, 0.4008], ["Rh", "1d", 0.5, 0.5, 0.5], ["Rh", "2h", 0.5, 0.5, 0.1083], ["Rh", "2h", 0.5, 0.5, 0.3027]]}}, "notes_on_the_results": {"notes": ["The relaxed crystal is itself among the listed phases, one built by analogy with a form of MgRh₅Zn₄."]}, "run_times": {"relaxation_and_ground_state": ["The learned potential PET-OMat, first guess at the structure, which DFT may not use (10 atoms): 8 s on 4 vCPUs (AMD EPYC).", "r²SCAN single point, 20 runs (spin-polarised): from 12 s (10 atoms, 64 k-points) to 53 s (20 atoms, 128 k-points, light settings) on 4 vCPUs (Intel Xeon), summing to 13 min.", "r²SCAN single point, 11 runs (spin-polarised): from 10 s (20 atoms, 128 k-points, light settings) to 26 s (20 atoms, 324 k-points) on 16 vCPUs, summing to 2.7 min.", "r²SCAN relaxation, 4 runs (spin-polarised): from 15 s (10 atoms, 288 k-points, 6 steps) to 34 s (20 atoms, 324 k-points, 4 steps) on 16 vCPUs, summing to 87 s.", "r²SCAN single point with band energies (20 atoms, 324 k-points, bands at 120 k-points, spin-polarised): 32 s on 16 vCPUs (AMD EPYC).", "Together these used 2.1 vCPU-hours."]}}